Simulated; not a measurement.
{"formula": "HfGa3Al2", "space_group": "Cmmm", "property": "Bader charges", "method": {"name": "r²SCAN, with Bader's analysis of the density", "program": "our DFT code", "known_error": "In our tests on over 100 crystals, our DFT code's and VASP's mean charges of an element differed by 0.01 e in the median, and by about 0.3 e at most, in perchlorates, where our DFT code's match a calculation with all the electrons."}, "notes": ["A Bader charge is not an oxidation state: in a salt it's usually smaller, and in an alloy it also counts how the atoms share the space.", "Our own script averages the atoms' charges, and gives any maximum of the density on a bond between two like atoms of a non-metal or metalloid to those atoms.", "Electrons between the atoms, as in an electride, count as an atom's unless the density has a maximum there.", "The values leave out spin–orbit coupling."], "structure": {"cell": {"a": 3.981, "b": 13, "c": 3.877}, "sites": [["Hf", "2a", 0, 0, 0], ["Ga", "2c", 0.5, 0, 0.5], ["Ga", "4j", 0, 0.1712, 0.5], ["Al", "4i", 0, 0.3339, 0]], "relaxed_in": "r²SCAN", "starting_structure": "a calculated one from the Alexandria database"}, "values": {"mean_charges_e": {"Hf": 1.16, "Ga": -0.76, "Al": 0.56}, "mean_basin_volumes_Å3": {"Hf": 15.5, "Ga": 19.2, "Al": 13.6}}, "ground_state": {"method": "r²SCAN", "program": "our DFT code", "energy_above_hull_meV_per_atom": 125, "magnetic_order": "none"}, "run_times": {"this_property": ["Our DFT code, r²SCAN single point with Bader charges (6 atoms, 972 k-points): 25 s on 4 vCPUs (Intel Xeon)."]}}